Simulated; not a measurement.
{"formula": "PdGeRuO6", "space_group": "P4_2nm", "property": "orbital make-up of the electronic states", "method": {"name": "r²SCAN, with Löwdin's projections of the states", "program": "our DFT code", "known_error": "In our tests on 61 crystals, our DFT code and VASP agreed within 0.05 eV on a centre and 1 point on a share nine times in ten, but another choice of orbitals often changes a share by 10 to 60% of itself, and typically moves a centre by 0.1 eV, or by 0.3 for an early metal's d and 0.7 for a metal's p."}, "notes": ["Our DFT code projects the states on free atoms' orbitals, made orthogonal by Löwdin's method, and our own script averages over energy, so counts and shares are approximate.", "A shell's centre is the mean energy of the middle 80% of its filled states, over all its element's atoms, and its marks are the means around their 10% and 90% points. Its count includes its share of the bonds, so a formally empty shell has one too.", "What a shell has below the lowest energy that is counted, as in the 2s bands of N, O and F, is left out, so its count can be short.", "Energies are from the valence-band top, and states are counted down to −12 eV, or −17 for Ge 4s. A shell may have gaps between its marks, so its centre is a mean and needn't be a level. Weight in a distant band can pull a mark far out, and the centre too.", "The shares of the highest filled and the lowest empty state are means over any states that are degenerate with them. Those within 0.3 eV can differ, since a flatter band nearby can outweigh that state.", "The rest of the states lies in shells that aren't named, such as most elements' outer s, or in no orbital, as between the atoms. Most metals' empty p shells aren't projected on, so their neighbours' counts and shares take in part of that weight.", "The remaining notes are on the crystal's structure and ground state.", "r²SCAN can choose the wrong magnetic order, or give one to a crystal that really has none."], "caution": "The crystal's structure or ground state is in some doubt; see the notes after the results.", "structure": {"cell": {"a": 4.494, "c": 9.102}, "sites": [["Pd", "2a", 0, 0, 0], ["Ge", "2a", 0, 0, 0.3329], ["Ru", "2a", 0, 0, 0.6648], ["O", "4c", 0.1872, 0.1872, 0.4945], ["O", "4c", 0.1924, 0.1924, 0.1743], ["O", "4c", 0.1997, 0.1997, 0.8313]], "relaxed_in": "r²SCAN", "starting_structure": "a calculated one from the Alexandria database"}, "values": {"filled_shells": {"Pd 4d": {"electrons_per_atom": 7.9, "centre_eV": -4.4, "lower_mark_eV": -7.3, "upper_mark_eV": -1.5}, "Ge 4s": {"electrons_per_atom": 0.6, "centre_eV": -8.81, "lower_mark_eV": -9.7, "upper_mark_eV": -3.9}, "Ge 4p": {"electrons_per_atom": 0.9, "centre_eV": -6.14, "lower_mark_eV": -7.9, "upper_mark_eV": -2.8}, "Ru 4d": {"electrons_per_atom": 5.8, "centre_eV": -3.38, "lower_mark_eV": -7.2, "upper_mark_eV": -0.3}, "O 2p": {"electrons_per_atom": 4.9, "centre_eV": -4.24, "lower_mark_eV": -7.5, "upper_mark_eV": -1.4}}, "shares_within_0.3_eV_of_the_valence_band_top_percent": {"Ru 4d": 48, "O 2p": 42, "Pd 4d": 6, "Ge 4p": 1, "the rest": 2}, "shares_within_0.3_eV_of_the_conduction_band_bottom_percent": {"O 2p": 36, "Ru 4d": 33, "Pd 4d": 23, "Ge 4s": 1, "Ge 4p": 1, "the rest": 7}, "shares_of_the_highest_filled_state_percent": {"Ru 4d": 75, "O 2p": 19, "Pd 4d": 1, "Ge 4p": 1, "the rest": 3}, "shares_of_the_lowest_empty_state_percent": {"Ru 4d": 40, "O 2p": 35, "Pd 4d": 18, "Ge 4s": 2, "Ge 4p": 1, "the rest": 5}}, "ground_state": {"method": "r²SCAN", "program": "our DFT code", "energy_above_hull_meV_per_atom": 26, "magnetic_order": "antiferromagnetic"}, "notes_on_the_results": {"notes": ["The remaining notes are on the crystal's structure and ground state.", "Without a U, the gap in r²SCAN of a compound with moments on an open d shell can be several times too narrow.", "The ground state leaves out spin–orbit coupling, which is strong on Ru, and can change or remove the moments, and with them the order and any gap."]}, "run_times": {"this_property": ["Our DFT code, r²SCAN single point with density of states (36 atoms, 112 k-points, 546-point k-mesh for the density of states, spin-polarised): 4.6 min on 16 vCPUs (AMD EPYC)."]}}